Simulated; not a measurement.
{"formula": "Pr5Ga3", "space_group": "I4/mcm", "property": "orbital make-up of the electronic states", "method": {"name": "r²SCAN, with Löwdin's projections of the states", "program": "our DFT code", "known_error": "In our tests on 61 crystals, our DFT code and VASP agreed within 0.05 eV on a centre and 1 point on a share nine times in ten, but another choice of orbitals often changes a share by 10 to 60% of itself, and typically moves a centre by 0.1 eV, or by 0.3 for an early metal's d and 0.7 for a metal's p."}, "notes": ["Our DFT code projects the states on free atoms' orbitals, made orthogonal by Löwdin's method, and our own script averages over energy, so counts and shares are approximate.", "A shell's centre is the mean energy of the middle 80% of its filled states, over all its element's atoms, and its marks are the means around their 10% and 90% points. Its count includes its share of the bonds, so a formally empty shell has one too.", "Energies are from the Fermi level, and states are counted down to −17 eV. A shell may have gaps between its marks, so its centre is a mean and needn't be a level. Weight in a distant band can pull a mark far out, and the centre too.", "Densities of states are of both spins, and are converged to about 5%, except beside narrow peaks and in dips. Those at the Fermi level are averaged over about 0.1 eV, so beside a steep edge they take in its tail.", "The rest of the states lies in shells that aren't named, such as most elements' outer s, or in no orbital, as between the atoms. Most metals' empty p shells aren't projected on, so their neighbours' counts and shares take in part of that weight.", "The d shell of Pr is wide enough to take in part of the neighbours' states, so its weight in the filled states and at the Fermi level can be too high.", "The remaining notes are on the crystal's structure and ground state.", "Pr is calculated as trivalent, with its 4f electrons held in the core, so their moment and levels are left out. Its PAW file is pslibrary's, regenerated with an added f projector that was set by agreement with VASP."], "caution": "The crystal's structure or ground state is in some doubt; see the notes after the results.", "values": {"filled_shells": {"Pr 5d": {"electrons_per_atom": 2.1, "centre_eV": -1.3, "lower_mark_eV": -4.6, "upper_mark_eV": -0.3}, "Ga 4s": {"electrons_per_atom": 1.2, "centre_eV": -5.79, "lower_mark_eV": -6.5, "upper_mark_eV": -4.2}, "Ga 4p": {"electrons_per_atom": 2.3, "centre_eV": -1.24, "lower_mark_eV": -2.6, "upper_mark_eV": -0.4}}, "states_at_the_fermi_level_per_eV_per_atom": 0.74, "mean_states_per_eV_per_atom_in_ranges_from_the_fermi_level": {"−1.5 to 0 eV": 1.04, "−0.3 to 0 eV": 0.67, "0 to 0.3 eV": 0.8, "0 to 1.5 eV": 0.92}, "shares_at_the_fermi_level_percent": {"Pr 5d": 70, "Ga 4p": 23, "Ga 4s": 1, "the rest": 6}, "states_at_the_fermi_level_per_eV_per_atom_of_its_element": {"Pr 5d": 0.83, "Ga 4s": 0.02, "Ga 4p": 0.46}}, "structure": {"cell": {"a": 12.157, "c": 6.17}, "sites": [["Pr", "4b", 0, 0.5, 0.25], ["Pr", "16k", 0.0887, 0.2136, 0], ["Ga", "4a", 0, 0, 0.25], ["Ga", "8h", 0.1582, 0.6582, 0]], "relaxed_in": "r²SCAN", "starting_structure": "a calculated one from the Materials Project"}, "ground_state": {"method": "r²SCAN", "program": "our DFT code", "energy_above_hull_meV_per_atom": 19, "magnetic_order_without_4f_moments": "ferromagnetic"}, "notes_on_the_results": {"notes": ["Within 1.5 eV of the Fermi level the density of states, per eV and atom and averaged over about 0.1 eV, is highest (1.52) at −0.75 eV. It stays above half of that from −1.43 to −0.28 eV. Within 1.5 eV of the Fermi level it is lowest (0.54) at +1.05 eV.", "The remaining notes are on the crystal's structure and ground state.", "The crystal lies 19 meV per atom above another structure of this formula, a measured one (COD 1523403) in space group P4/ncc.", "DFT often gives a metal weak moments, outside its 4f shells, that the real one lacks, so this one's may not be real. In the real crystal, ordered 4f spins can induce such weak moments, and set their order."]}, "run_times": {"this_property": ["Our DFT code, r²SCAN single point with density of states (16 atoms, 7×7×7 k-mesh, 12×12×12 k-mesh for the density of states, spin-polarised): 3.9 min on 16 vCPUs (AMD EPYC)."]}}